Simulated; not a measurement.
{"film": "amorphous Ga–Zn oxide (Ga:Zn = 1:5)", "defect": "an oxygen vacancy", "method": "Plane-wave PAW DFT in VASP 6.6.1, with the potentials In_d, Ga_d_GW, Zn, O and H, at 450 eV, in a periodic amorphous cell of about 72 metal atoms, made self-consistent at the one k-point (¼, ¼, ¼). Each run begins with a rough one in PBEsol, which in a charged cell gives a BRMIX warning, as it starts from neutral atoms. Every run is a single point at a structure that r²SCAN relaxed in our DFT code, in a cell that a learned potential had quenched. A defect's structure is a minimum from a search about one site. It needn't be the lowest there, nor its charge the stable one. The cell has one defect for about 100 O, and a uniform background cancels any charge. Its O are matched to the perfect film's by the least movement, which also names any vacant site, and a distance from the defect is from the nearest of that site and its H. The O K edge is the absorption of X-rays by one O's 1s electron, in the dipole approximation, as the mean of three polarisations. The cell is made self-consistent, without spin, with a whole 1s electron or half of one taken from that O and from the cell, in the meta-GGA r²SCAN or LAK. With that density held, the empty levels are found at four special k-points. A line's energy is its level, plus the cost in total energy of the whole hole in the same functional, plus one constant for each method, which puts crystalline ZnO's highest peak at 537.6 eV, the median of seven published spectra, which span 1.1 eV. Lines are Gaussians, 1 eV wide at half height, and there are no vibrations or excitations of a second electron. Everything is for 528 to 548 eV. The edge is where the cross-section first reaches 0.25 Mb, the mean energy is weighted by it, and a peak is a maximum that stands out by 3% of the highest. An initial-state shift is the depth of r²SCAN's 1s level with no hole, less the mean in the perfect cell. For that, the levels of the half of the atoms that lie furthest from the defect are aligned with the perfect cell's. The O is the hydroxyl's, or at a vacancy the one within 4 Å whose level the vacancy changes most, up or down. It's compared with the O at the same site of the perfect film. A film's spectrum would be the mean over all its O. The initial-state shifts aren't corrected for the charged defect's periodic images or background. In, Ga and Zn count as bonded to O within 2.65, 2.35 and 2.5 Å, and to H within 2.45, 2.2 and 2.25, and H to O within 1.3.", "film's_making": "The film is modelled by 7 cubic, periodic and stoichiometric cells of 150 atoms, with no surface and no hydrogen of their own. A learned potential cooled each from a melt, at 30 K/ps from 1,900 to 700 K, at no pressure. Most compositions were cooled more slowly, but those like this one then tend to crystallise. 1 more of this film's cells was dropped for beginning to crystallise. r²SCAN relaxed the cells to zero pressure, though a cube keeps a shear stress of about 1 GPa, and aged them: it put a vacancy (neutral, and +2) or a proton at each O, or a hydride beside each metal atom, relaxed, undid that and relaxed again, and kept any form that was over 0.04 eV lower with no O–O or metal–metal bond. A wider search can still find lower ones. A sputtered or ALD film isn't made so, and its structure may differ.", "known_errors": "At three sites in r²SCAN with a whole hole, a 3×3×3 mesh in place of the four k-points changed the cross-section by 1% on average, and moved the edge and peaks by at most 0.1 eV, though a faint peak can come or go. No larger cell was tried, and no second code has repeated a spectrum.", "lab_check": "Six measured peaks of crystalline β-Ga₂O₃, In₂O₃ and Mg(OH)₂ were compared with our nearest ones. On the scale that we had fixed beforehand, from the highest peaks of ZnO and MgO, r²SCAN's with a whole hole were 1.0 eV off on average, or 30% of the peaks' spacing, which misses our bar of 15%. That matched different peaks of MgO, so after seeing the spectra we set the scale here on ZnO alone. On it the miss is 0.5 eV (15%) with a whole hole in either functional, which is no fresh test. Half a hole does as well on the oxides, but gives no separate first peak in the hydroxide. The heights weren't checked, and we found no measured spectrum of a film like these or of a defect.", "series": "O K edges: oxygen vacancies in amorphous Ga–Zn oxide (Ga:Zn = 1:5)", "cell": {"name": "cell 7, site 124", "atoms_with_no_defect": "Ga12 Zn60 O78", "side_Å": 12.29, "film's_density_g/cm³": 5.27}, "charge": "+2", "metals_about_the_vacant_site_in_the_perfect_film": "Zn4", "atoms_within_4_Å_of_the_defect_or_described_below,_by_their_numbers_in_this_cell,_xyz_in_Å": "the vacant site: 0.00 0.00 0.00; Zn 36: -0.72 0.83 1.62; O 137: -1.93 0.47 -0.02; Zn 31: -1.00 1.14 -1.63; O 108: 0.60 2.07 -1.12; Zn 43: -2.20 -1.40 -0.39; O 116: -0.68 -2.42 -1.28; Zn 40: 0.60 -1.29 -2.47; O 89: 0.94 0.57 2.74; O 131: 2.31 -0.24 -2.07; O 82: -0.62 2.83 1.38; Zn 59: 3.14 -0.96 -0.29; O 143: -0.89 -0.05 -3.19; O 81: 2.09 -2.55 -0.65; Ga 7: 0.57 -3.48 -0.31; Zn 65: 2.08 1.75 -2.29; Ga 11: 0.19 3.56 -0.15; O 110: -2.58 -2.05 1.43; Zn 20: 2.77 0.84 2.31; O 80: -2.39 0.85 2.79; O 87: 3.85 0.56 0.67", "O": "atom 87", "is": "the most changed O within 4 Å", "neighbours_(and_how_many_O_each_metal_has)": "Zn at 1.93 Å (4 O), Zn at 1.98 Å (4 O), Zn at 1.99 Å (3 O), Zn at 2.23 Å (4 O)", "from_the_defect_Å": 3.94, "in_the_perfect_film": "Zn at 1.91 Å (4 O), Zn at 1.93 Å (4 O), Zn at 1.95 Å (4 O)", "moved_from_there_Å": 0.54, "initial-state_shift_in_r²SCAN_eV": 0.53, "of_which_the_change_from_the_perfect_film_eV": 0.82, "absorption_in_the_perfect_film": {"cross-section_in_Mb_at_every_0.5_eV_from_528_eV": {"r²SCAN, whole hole": "0.00 0.00 0.00 0.00 0.01 0.03 0.09 0.25 0.53 0.75 0.77 0.69 0.70 0.74 0.70 0.68 0.75 0.86 0.86 0.78 0.67 0.67 0.71 0.71 0.68 0.60 0.53 0.45 0.37 0.36 0.33 0.31 0.31 0.32 0.35 0.36 0.32 0.29 0.28 0.28 0.28", "r²SCAN, half a hole": "0.00 0.00 0.00 0.01 0.02 0.07 0.18 0.35 0.55 0.68 0.71 0.70 0.74 0.79 0.76 0.72 0.78 0.88 0.98 0.93 0.84 0.86 0.91 0.92 0.90 0.83 0.70 0.57 0.50 0.46 0.41 0.38 0.38 0.41 0.44 0.41 0.36 0.33 0.31 0.30 0.31", "LAK, whole hole": "0.00 0.00 0.00 0.00 0.01 0.04 0.12 0.33 0.62 0.76 0.70 0.66 0.71 0.70 0.66 0.67 0.75 0.83 0.82 0.74 0.65 0.67 0.69 0.68 0.63 0.56 0.50 0.42 0.36 0.34 0.32 0.31 0.31 0.32 0.35 0.35 0.31 0.28 0.28 0.28 0.28"}, "peaks_in_eV_(and_Mb)": {"r²SCAN, whole hole": "532.8 (0.79), 534.5 (0.74), 536.7 (0.88), 539.2 (0.72), 545.4 (0.36)", "r²SCAN, half a hole": "534.5 (0.79), 537.1 (0.98), 539.4 (0.92), 545.0 (0.44)", "LAK, whole hole": "532.5 (0.76), 534.2 (0.72), 536.6 (0.84), 539.0 (0.69), 545.3 (0.36)"}, "edge_eV": {"r²SCAN, whole hole": 531.49, "r²SCAN, half a hole": 531.22, "LAK, whole hole": 531.34}, "mean_energy_eV": {"r²SCAN, whole hole": 538.3, "r²SCAN, half a hole": 538.5, "LAK, whole hole": 538.21}}, "absorption_with_the_defect": {"cross-section_in_Mb_at_every_0.5_eV_from_528_eV": {"r²SCAN, whole hole": "0.00 0.00 0.00 0.00 0.00 0.01 0.03 0.12 0.42 0.92 1.19 1.10 0.92 0.78 0.63 0.63 0.68 0.62 0.57 0.57 0.61 0.64 0.62 0.57 0.49 0.46 0.48 0.50 0.47 0.42 0.42 0.49 0.52 0.51 0.48 0.46 0.47 0.49 0.47 0.44 0.43", "r²SCAN, half a hole": "0.00 0.00 0.00 0.00 0.00 0.02 0.07 0.22 0.49 0.81 1.05 1.12 1.12 0.95 0.82 0.82 0.78 0.71 0.65 0.66 0.75 0.81 0.76 0.66 0.59 0.58 0.60 0.57 0.52 0.49 0.53 0.59 0.61 0.61 0.56 0.55 0.58 0.55 0.54 0.53 0.48", "LAK, whole hole": "0.00 0.00 0.00 0.00 0.00 0.01 0.05 0.21 0.63 1.03 1.09 0.96 0.84 0.71 0.58 0.63 0.65 0.59 0.55 0.55 0.59 0.61 0.58 0.53 0.47 0.44 0.46 0.47 0.43 0.40 0.41 0.49 0.52 0.50 0.47 0.45 0.46 0.48 0.45 0.42 0.41"}, "peaks_in_eV_(and_Mb)": {"r²SCAN, whole hole": "533.1 (1.20), 535.9 (0.68), 538.5 (0.64), 541.4 (0.50), 544.0 (0.52)", "r²SCAN, half a hole": "533.8 (1.14), 538.5 (0.81), 544.2 (0.62)", "LAK, whole hole": "532.8 (1.10), 535.8 (0.65), 538.3 (0.61), 541.3 (0.48), 543.9 (0.52), 546.5 (0.48)"}, "edge_eV": {"r²SCAN, whole hole": 531.77, "r²SCAN, half a hole": 531.57, "LAK, whole hole": 531.56}, "mean_energy_eV": {"r²SCAN, whole hole": 538.76, "r²SCAN, half a hole": 538.91, "LAK, whole hole": 538.68}}, "change_from_the_perfect_film_eV": {"edge": {"r²SCAN, whole hole": 0.28, "r²SCAN, half a hole": 0.35, "LAK, whole hole": 0.22}, "mean energy": {"r²SCAN, whole hole": 0.47, "r²SCAN, half a hole": 0.41, "LAK, whole hole": 0.47}}, "run_times": ["r²SCAN ground state, with core levels and field gradients, in VASP, 2 runs (149 to 150 atoms): 469 to 501 s each on 16 vCPUs (Intel Xeon).", "r²SCAN single point with a core hole, and its absorption at that density, in VASP, 2 runs (149 to 150 atoms): 993 to 1,259 s each on 16 vCPUs (AMD EPYC, Intel Xeon).", "r²SCAN single point with half a core hole, and its absorption at that density, in VASP, 2 runs (149 to 150 atoms): 1,633 to 1,716 s each on 16 vCPUs (AMD EPYC, Intel Xeon).", "LAK single point with a core hole, and its absorption at that density, in VASP, 2 runs (149 to 150 atoms): 1,141 to 1,628 s each on 16 vCPUs (AMD EPYC).", "LAK ground state, with core levels and field gradients, in VASP, 2 runs (149 to 150 atoms): 326 to 666 s each on 16 vCPUs (AMD EPYC)."]}